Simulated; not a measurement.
{"formula": "LiErW2O8", "space_group": "P2/c", "property": "lattice thermal conductivity", "of": {"temperature_K": 600}, "method": {"name": "the phonons' Boltzmann equation with three-phonon, four-phonon and isotope scattering, and wave-like tunnelling between branches, on forces from r²SCAN", "program": "Our DFT code, phono3py 4.13 and FourPhonon 1.3, with our own scripts for the force constants", "known_error": "In our tests near 300 K, some in PBEsol, crystals that were too anharmonic for this method or had imaginary modes came out at 0.3 to 4 times the measured value."}, "notes": ["The crystal is taken as perfectly ordered, and any mixing of its elements on one kind of site, as in a solid solution, would usually lower the conductivity, and greatly if their masses differ widely.", "An element's sites are numbered in the order in which the structure lists them.", "Wavevectors q are in the reciprocal axes of the conventional cell.", "Our tests of these vibrations against measurement had no crystal with a partly filled 4f shell in the core.", "The values leave out spin–orbit coupling.", "The remaining notes are on the crystal's structure and ground state.", "Er is calculated as trivalent, with its 4f electrons held in the core, so their moment and levels are left out. Its PAW file is pslibrary's, regenerated with an added f projector that was set by agreement with VASP.", "The gap in r²SCAN is usually too narrow, but the 4f levels that are left out, above all Pr's and Tb's, can really lie inside a wide gap, and make the real one narrower still.", "The ground state's values with spin–orbit coupling are our DFT code's without it, plus the changes that VASP finds in r²SCAN, since our DFT code can't add it with our PAW files that hold 4f electrons in the core."], "caution": "Some of these results are doubtful; see the notes after them.", "values": {"conductivity_W_per_m_K": null}, "structure": {"cell": {"a": 4.97, "b": 5.845, "c": 10.838, "beta": 114.23}, "sites": [["Li", "2e", 0, 0.2657, 0.25], ["Er", "2f", 0.5, 0.6892, 0.25], ["W", "4g", 0.2657, 0.181, 0.0169], ["O", "4g", 0.1513, 0.1079, 0.5964], ["O", "4g", 0.2275, 0.3739, 0.1354], ["O", "4g", 0.2848, 0.3675, 0.89], ["O", "4g", 0.35, 0.089, 0.3869]], "relaxed_in": "r²SCAN", "starting_structure": "a calculated one from the Materials Project"}, "ground_state": {"method": "r²SCAN", "program": "our DFT code", "energy_above_hull_meV_per_atom": 0, "magnetic_order_without_4f_moments": "none"}, "notes_on_the_results": {"notes": ["The conductivity isn't settled, since at 600 K the calculated widths of its phonons are on average 9.5% of their frequencies, and we trust this perturbation theory only up to 8%. The fitted force constants give no imaginary phonon.", "The solution itself came to 1.25 W/(m K), as a mean over directions. That and the figures below may be far off, and count as no values. In our tests, crystals that were too anharmonic mostly came out at 0.4 to 0.9 times their measured conductivities, but CuI at 4 times. The force constants were fitted to the forces in 70 randomly displaced supercells, with Born charges found by perturbation theory in our DFT code with r²SCAN.", "By direction, the solution came to 1.52 W/(m K) along a, 0.96 along b and 1.31 along c, and its principal values are 0.96, 1.27 and 1.52. The lowest lies along b.", "The heat capacity is 3.16 MJ/(m³ K). In displacements as large as classical thermal motion's, the cubic forces are 20% of the harmonic ones. The strongest bonds set that figure, which says little of a loosely held atom. Over all the modes, most of which carry little heat, the phonons' widths are on average 9.5% of their frequencies. Four-phonon collisions make 18% of the scattering of those that carry the heat.", "Half of the heat is carried by phonons below 76 cm⁻¹, and nine tenths below 789, in a spectrum that reaches 932. Half is carried by free paths of over 1.4 nm, in modes that hold 3.6% of the heat capacity. Half is carried by phonons that are faster than 2.0 km/s, and half by those that live longer than 0.86 ps. These medians follow whichever modes still carry the heat, so more scattering can raise them.", "By frequency, in steps of 100 cm⁻¹ from zero, the shares of the heat are 57, 15, 5, 3, 2, 2, 3, 3 and 8%, with 1% above 900. By branch, counted from the lowest at each wavevector, the first 6 carry 8, 19, 8, 9, 5 and 3%, and the other 66 together 47%.", "These are the 8 modes with the largest shares of the heat on this mesh of 315 wavevectors, each with its number of equivalent wavevectors, its frequency, speed and lifetime, and their joint share: branch 2 at q = (1/9, 0, 0), ×2, 24 cm⁻¹, 2.9 km/s, 15 ps, 3.4%; branch 2 at q = (0, 1/7, 0), ×2, 23 cm⁻¹, 2.6 km/s, 14 ps, 2.9%; branch 4 at q = (1/9, 0, −1/5), ×2, 42 cm⁻¹, 4.8 km/s, 2.6 ps, 1.6%; branch 2 at q = (0, 1/7, 1/5), ×4, 27 cm⁻¹, 2.6 km/s, 4.5 ps, 1.4%; branch 2 at q = (1/9, 1/7, −1/5), ×4, 32 cm⁻¹, 2.7 km/s, 3.7 ps, 1.3%; branch 4 at q = (1/9, 0, 0), ×2, 43 cm⁻¹, 4.5 km/s, 2.2 ps, 1.2%; branch 4 at q = (1/9, 1/7, −1/5), ×4, 49 cm⁻¹, 4.2 km/s, 1.3 ps, 1.1%; branch 1 at q = (0, 1/7, 1/5), ×4, 20 cm⁻¹, 2.5 km/s, 3.5 ps, 1.1%. The modes nearest Γ also stand for the longer waves that the mesh misses, so their shares, and those of the lowest frequencies, depend on the mesh. The four-phonon rates are sampled at random, so the lifetime and share of a mode that is scattered mostly that way can be far off.", "It would be 12% higher without four-phonon scattering, the same with one isotope of each element, and the same by relaxation times, which treat every collision as resisting the flow. Tunnelling between modes gives 51% of it, or 0.64 W/(m K), which is left out of the shares of the heat above. Our own correction for the longest sound waves, which phono3py's mesh samples poorly, gives 4% of the conductivity. In grains of 100 nm, whose walls scatter every phonon, it is 1.22 W/(m K), or 98% as much. That includes 0.64 W/(m K) of tunnelling, which was calculated again with the walls' scattering added to the modes' widths. Of the heat in those grains, tunnelling aside, half is carried below 81 cm⁻¹ and nine tenths below 794, and the lowest three branches carry 33%. With tunnelling, the conductivity within such a grain is 1.47 W/(m K) along a, 0.93 along b and 1.29 along c. Tunnelling isn't calculated again for the mean values without four-phonon scattering and with one isotope of each element, but is held at 0.64 W/(m K).", "By the fitted force constants, the lowest optical mode at Γ is 27 cm⁻¹, with 50% of its kinetic energy on W, 33% on O (16% on O4 and 13% on O3) and 16% on Er; and the lowest mode of the waves that double the cell, at q = (0, 1/2, 0), is 28 cm⁻¹, with 54% of its kinetic energy on W, 23% on Er and 19% on O (10% on O4). Under 40 cm⁻¹ the fit can be off by tens of cm⁻¹, and can hide a weak instability. A mode can be low because its atoms are heavy, so these shares needn't show which atom is held most loosely.", "At 600 K its phonons are strongly damped. Heat then also shifts their frequencies, which is left out, and can change the value by a third or more. The 4f levels of Er, which scatter phonons and hold heat in a real crystal, are left out.", "A separate calculation of its harmonic spectrum, by frozen waves, found no imaginary mode at its own wavevectors."]}, "run_times": {"this_property": ["Drawing of randomly displaced supercells: 2 s on 4 vCPUs (AMD EPYC).", "Our DFT code, r²SCAN single point, 74 runs: from 8 s (96 atoms, 4 k-points) to 28 s (120 atoms, 6 k-points) on 16 vCPUs (AMD EPYC), summing to 21 min.", "Our DFT code, r²SCAN DFPT permittivity and Born charges with their ground state (24 atoms, 36 k-points): 2.0 min on 16 vCPUs (AMD EPYC).", "phono3py and FourPhonon, phonon Boltzmann transport with three-phonon scattering and randomly sampled four-phonon processes, after a fit of force constants to given forces (24 atoms, 315 three-phonon q-points): 12 min on 16 vCPUs (AMD EPYC).", "Together these used 9.4 vCPU-hours."]}}